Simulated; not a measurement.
{"formula": "Cu2HgGeSe2S2", "space_group": "C2", "property": "point defect", "of": {"defect": "La on Hg's site"}, "method": {"name": "HSE06 supercell at one k-point, with the atoms held where r²SCAN left them after a search in PBEsol, and corrected for its size", "program": "VASP 6.6.1, with our DFT code for the band gap and the permittivities, and pydefect 0.10.1 for the correction", "known_error": "Twenty donors' levels were 0.13 eV from measured ones on average, but the eight deeper than 0.1 eV were 0.3 off and the worst 1.2; those tests had no host whose gap r²SCAN closes."}, "notes": ["VASP then ran HSE06 on two of the defect's structures and on the perfect cell, with the atoms held. Those are the states that were stable in r²SCAN or might become so, with any other spin that lay lowest in PBEsol but that neither of the two could hold, and the hybrid hasn't tested any other charge. The valence-band top is the perfect cell's highest level, moved by r²SCAN's step from its k-point to the true top, and the gap of 0.8 eV is HSE06's by our DFT code. Spin–orbit coupling is left out, and may narrow that gap by up to a few tenths of an eV.", "A shallow level's depth isn't the hybrid's own, since the model takes its mass and permittivity from the study in r²SCAN.", "The remaining notes are on the crystal's structure and ground state.", "The ground state's two gaps alone don't show whether spin–orbit coupling has inverted the bands.", "r²SCAN puts Cu's and Ag's filled d levels too high, so such a compound's gap is typically 0.6 to 1.1 eV too narrow, and can close."], "caution": "Some of these results are doubtful; see the notes after them.", "values": {"host_band_gap_eV": 0.76, "stable_charges": [1, 0], "transition_levels": [{"charges": "+1/0", "above_valence_band_eV": 0.76, "below_conduction_band_eV": 0.0, "kind": "shallow donor"}]}, "structure": {"cell": {"a": 12.11, "b": 5.64, "c": 5.656, "beta": 117.1}, "sites": [["Cu", "4c", 0.2505, 0, 0.2803], ["Hg", "2a", 0, 0.5024, 0], ["Ge", "2b", 0, 0.0176, 0.5], ["Se", "4c", 0.1398, 0.7805, 0.8652], ["S", "4c", 0.1323, 0.234, 0.4036]], "relaxed_in": "r²SCAN", "starting_structure": "a calculated one from the Open Quantum Materials Database"}, "ground_state": {"method": "r²SCAN", "program": "our DFT code", "energy_above_hull_meV_per_atom": 19, "magnetic_order": "none"}, "notes_on_the_results": {"notes": ["Charges from +1 to −1 were calculated, in a supercell of 48 atoms whose images lie 10.4 Å apart. There, at one mean-value k-point, away from Γ, VASP relaxed ten defect structures with PBEsol, and then, with r²SCAN, the best at each charge that the defect held. A relaxation stops, often at its first step in the second functional, once it is predicted to gain under 4 meV more in the first or 8 meV in the second, and that gain is counted. One that runs out of steps may have up to 50 meV left. The size correction (after Kumagai and Oba) uses a static permittivity of 13.8 to 16.2 by axis, from our DFT code's perturbation theory with r²SCAN. That functional gives this crystal a direct gap of only 0.06 eV, so the permittivity is a rough one, from a coarse k-mesh that avoids the points of high symmetry.", "As the Fermi level rises through the gap, the defect's charge goes from +1 to 0. (+1/0) is shallow: no deeper state of its electron was found, and a hydrogen-like model with a calculated band mass of 0.087 free-electron masses binds it by under 0.01 eV. No negative state was found to be stable in the gap.", "Counting from the valence-band top, the study from r²SCAN's energies, in the same gap, has (+1/0) shallow, under 0.01 eV from the conduction-band bottom by a hydrogen-like model.", "At a charge of +1, it has 2 S at 2.71 to 2.79 Å, 2 Se at 2.85 to 3.09 Å and 1 Cu at 3.27 Å, where Hg had 2 S at 2.60 Å and 2 Se at 2.66 Å, and lies 0.8 Å off the site.", "In HSE06 some of the charge is in a band at a charge of 0, so that state is left out.", "Where La has a partly filled d or f shell, its levels are less sure, since its structures and spins come from semilocal functionals, and a hybrid too can misplace such a shell. At a charge of −1 the extra electrons spread widely from each of the search's usual starting structures that settled in PBEsol, whose conduction band lies too low. So three distorted starting structures were relaxed again at a k-point where that band lies 0.24 eV higher. The lowest structure that kept those electrons localised was relaxed in r²SCAN at the usual k-point, and kept them there too.", "These further numbers aren't settled. A state at a charge of 0 isn't counted, since some of the charge is in a band. If it is counted, then by HSE06's own states, at +1 and 0, (+1/0) lies 0.90 eV inside the conduction band. The energy of so spread an electron depends on the cell. At its one k-point, the perfect crystal's lowest empty level lies 1.09 eV above the conduction-band bottom, and the electron gains up to 0.13 eV by exchange with itself.", "With so narrow a gap in r²SCAN the bands are far from parabolic, so the band mass is rough, and so is a shallow level's depth. Only the nearest neighbours are listed, so longer bonds may be left out."]}, "run_times": {"this_property": ["Our DFT code, r²SCAN single point (8 atoms, 60 k-points): 12 s on 4 vCPUs (AMD EPYC).", "Our DFT code, HSE06 single point with band energies, 2 runs (8 atoms, 5×5×5 k-mesh): 2.3 min (bands at 1 k-point) and 3.5 min (bands at 5 k-points) on 16 vCPUs (AMD EPYC).", "Our DFT code, HSE06 single point (8 atoms, 5×5×5 k-mesh): 1.7 min on 16 vCPUs (AMD EPYC).", "Our DFT code, r²SCAN single point with band energies (8 atoms, 5×5×5 k-mesh, bands at 4 k-points): 12 s on 4 vCPUs (AMD EPYC).", "Our DFT code, r²SCAN DFPT permittivity and Born charges with their ground state (8 atoms, 48 k-points): 2.6 min on 16 vCPUs (AMD EPYC).", "Our DFT code, r²SCAN DFPT Γ-point phonons with their ground state (8 atoms, 48 k-points): 14 min on 16 vCPUs (AMD EPYC).", "pydefect, finite-size charge corrections, 10 runs: 1 to 3 s each on 4 vCPUs (AMD EPYC), summing to 20 s.", "Its runs, timed or not, include those on the perfect crystal, and the semilocal search for the defect's structures."]}}